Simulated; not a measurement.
{"material": "monolayer ZrS₂ on Cr(110)", "family": "contacts to monolayer semiconductors", "design": {"channel": "ZrS2", "contact": "Cr", "face": null}, "system": "monolayer ZrS₂ on Cr(110)", "channel": "ZrS₂", "contact": "Cr", "contact_structure": "bcc", "contact_face": "(110)", "method": "One unstrained sheet on a slab of the contact, relaxed in r²SCAN+rVV10 by our DFT code, with 0.1 eV of Gaussian smearing, from a structure that the learned potential PET-MAD had chosen and relaxed. The free sheet's HSE06 band edges, with spin–orbit shifts from r²SCAN in VASP, are placed by the electrostatic potential at the sheet's innermost atoms. The values are the cells' weighted mean.", "check_against_measurements": {"summary": "Against published spectra of 18 monolayers on clean conductors (such as those of Bruix et al.), hole barriers were 0.20 eV off (root mean square, and 0.64 at worst), and the change from one channel to another 0.13 eV off, while three monolayer transistors' electron barriers (Xing et al. and Liu et al.) were 0.16 to 0.63 eV under the calculated ones. The change from one contact to another is much less sure: in those spectra it was 0.23 eV off, no better than predicting no change (0.20), and in devices, mostly of thicker flakes that were calculated as one sheet, it was 0.34 eV off against 0.42, a gain that rests on one laboratory's series, with only 5 of 14 large calculated changes measured at half their size or more. One more measured contact gave no result, as its relaxation didn't settle. A later comparison, with one spectrum each of MoSSe, WSSe, PtTe₂, phosphorene, arsenene and PbI₂ (such as that of Sakano et al.), was worse: their hole barriers were 0.38 eV off (0.73 for phosphorene), and a change of channel 0.41 eV, against 0.73 for predicting none. Beyond those, only the dichalcogenides of Mo and W, PtSe₂, InSe and GaSe were compared. The other properties, the metallic compounds and most of the other contacts weren't.", "properties": {"electron barrier": {"bar": "missed, with an error of 0.23 eV in a change of contact in spectra, against 0.20 for predicting no change, though it met the bar in devices and, over all the spectra, for a change of channel", "least_change_taken_as_resolved": "0.45 eV"}, "hole barrier": {"bar": "missed, with an error of 0.23 eV in a change of contact in spectra, against 0.20 for predicting no change, though it met the bar in devices and, over all the spectra, for a change of channel", "least_change_taken_as_resolved": "0.45 eV"}}, "failed": {"a barrier's change between two contacts, against spectra": "an error in a change of 0.23 eV, against a bar of 0.40 and 0.20 for predicting no change, though it beat that against devices"}}, "limits": "This is an ideal, clean and static contact to an undoped sheet, unlike a metal that is evaporated straight onto one. The free sheet's edges are moved rigidly, which leaves out the contact's screening of the gap and the mixing of their states. Barriers read from transistors can be far lower. Only pure Fe, Co and Ni have spin, and no charge density wave is looked for, though a contact's free top layer can relax into one. The sheet can shift one thin slab's work function by up to about 0.3 eV.", "caution": "Some of these results are doubtful; see the notes after them.", "definitions": "The electron barrier is the sheet's conduction edge less the Fermi level, and the hole barrier the Fermi level less its valence edge. The spacing is between the two facing planes of atoms. The work of separation parts the two without letting either relax.", "free_sheet": {"structure": "1T", "lattice_A": [3.678, 3.678], "ionisation_energy_eV": 7.059, "electron_affinity_eV": 5.073}, "values": {"electron_barrier_eV": 0.669, "hole_barrier_eV": 1.317, "work_function_of_slab_underside_eV": 4.925, "vacuum_level_change_on_adding_sheet_eV": 0.161, "rigid_work_of_separation_J_per_m2": 3.017, "spacing_between_outer_planes_A": 1.806}, "cells": [{"contact_thickness": "5 planes", "contact_strains": [0.0399, -0.0002], "area_A2": 70.3, "weight": 0.5, "values": {"electron_barrier_eV": 0.666, "hole_barrier_eV": 1.32, "work_function_of_slab_underside_eV": 4.912, "vacuum_level_change_on_adding_sheet_eV": 0.172, "rigid_work_of_separation_J_per_m2": 3.016, "spacing_between_outer_planes_A": 1.808}, "largest_force_eV_per_A": 0.037, "structure_from_learned_potential": {"cell_A": [[-7.356, 0.0, 0.0], [1.839, -9.556, 0.0], [0.0, 0.0, 26.677]], "symbols": ["Zr", "S", "S", "Zr", "S", "S", "Zr", "S", "S", "Zr", "S", "S", "Zr", "S", "S", "Zr", "S", "S", "Cr", "Cr", "Cr", "Cr", "Cr", "Cr", "Cr", "Cr", "Cr", "Cr", "Cr", "Cr", "Cr", "Cr", "Cr", "Cr", "Cr", "Cr", "Cr", "Cr", "Cr", "Cr", "Cr", "Cr", "Cr", "Cr", "Cr", "Cr", "Cr", "Cr", "Cr", "Cr", "Cr", "Cr", "Cr", "Cr", "Cr", "Cr", "Cr", "Cr", "Cr", "Cr", "Cr", "Cr", "Cr", "Cr", "Cr", "Cr", "Cr", "Cr", "Cr", "Cr", "Cr", "Cr", "Cr", "Cr", "Cr", "Cr", "Cr", "Cr"], "positions_A": [[-9.485, -15.612, 18.535], [-9.256, -13.423, 19.633], [-7.968, -14.915, 16.645], [-11.242, -12.406, 18.477], [-11.064, -10.196, 19.677], [-9.736, -11.299, 16.612], [-5.726, -15.631, 17.632], [-5.91, -13.583, 19.25], [-3.64, -14.351, 16.808], [-7.593, -12.469, 17.598], [-7.648, -10.48, 19.356], [-5.478, -11.273, 16.713], [-9.325, -9.132, 17.916], [-9.273, -7.118, 19.446], [-7.252, -8.433, 16.606], [-5.69, -9.308, 18.436], [-5.947, -7.085, 19.596], [-4.008, -8.205, 16.57], [-4.816, -0.02, 14.88], [-2.496, -0.019, 14.807], [0.048, 0.052, 14.995], [-5.695, -2.353, 14.874], [-3.162, -2.412, 14.769], [-0.824, -2.442, 14.786], [-4.001, -4.773, 14.895], [-1.424, -4.706, 14.81], [0.885, -4.852, 14.802], [-4.764, -7.16, 14.692], [-2.296, -7.197, 14.956], [0.176, -7.131, 14.79], [-3.908, -8.362, 12.894], [-1.456, -8.362, 12.894], [0.996, -8.362, 12.894], [-6.513, -1.194, 12.894], [-4.061, -1.194, 12.894], [-1.609, -1.194, 12.894], [-4.828, -3.584, 12.894], [-2.376, -3.584, 12.894], [0.077, -3.584, 12.894], [-5.594, -5.972, 12.894], [-3.142, -5.972, 12.894], [-0.69, -5.972, 12.894], [-4.751, -7.167, 10.887], [-2.299, -7.167, 10.887], [0.153, -7.167, 10.887], [0.0, 0.0, 10.887], [-4.904, 0.0, 10.887], [-2.452, 0.0, 10.887], [-5.67, -2.389, 10.887], [-3.218, -2.389, 10.887], [-0.766, -2.389, 10.887], [0.92, -4.778, 10.887], [-3.985, -4.778, 10.887], [-1.532, -4.778, 10.887], [-5.594, -5.972, 8.884], [-3.142, -5.972, 8.884], [-0.69, -5.972, 8.884], [0.996, -8.362, 8.884], [-3.908, -8.362, 8.884], [-1.456, -8.362, 8.884], [-6.513, -1.194, 8.884], [-4.061, -1.194, 8.884], [-1.609, -1.194, 8.884], [0.077, -3.584, 8.884], [-4.828, -3.584, 8.884], [-2.376, -3.584, 8.884], [0.92, -4.778, 7.0], [-3.985, -4.778, 7.0], [-1.532, -4.778, 7.0], [0.153, -7.167, 7.0], [-4.751, -7.167, 7.0], [-2.299, -7.167, 7.0], [0.0, 0.0, 7.0], [-4.904, 0.0, 7.0], [-2.452, 0.0, 7.0], [-0.766, -2.389, 7.0], [-5.67, -2.389, 7.0], [-3.218, -2.389, 7.0]]}, "structure_after_dft": {"cell_A": [[-7.356, 0.0, 0.0], [1.839, -9.556, 0.0], [0.0, 0.0, 26.677]], "symbols": ["Zr", "S", "S", "Zr", "S", "S", "Zr", "S", "S", "Zr", "S", "S", "Zr", "S", "S", "Zr", "S", "S", "Cr", "Cr", "Cr", "Cr", "Cr", "Cr", "Cr", "Cr", "Cr", "Cr", "Cr", "Cr", "Cr", "Cr", "Cr", "Cr", "Cr", "Cr", "Cr", "Cr", "Cr", "Cr", "Cr", "Cr", "Cr", "Cr", "Cr", "Cr", "Cr", "Cr", "Cr", "Cr", "Cr", "Cr", "Cr", "Cr", "Cr", "Cr", "Cr", "Cr", "Cr", "Cr", "Cr", "Cr", "Cr", "Cr", "Cr", "Cr", "Cr", "Cr", "Cr", "Cr", "Cr", "Cr", "Cr", "Cr", "Cr", "Cr", "Cr", "Cr"], "positions_A": [[-9.502, -15.591, 18.522], [-9.242, -13.414, 19.586], [-8.005, -14.962, 16.591], [-11.222, -12.401, 18.41], [-11.048, -10.212, 19.631], [-9.732, -11.34, 16.584], [-5.789, -15.707, 17.59], [-5.881, -13.615, 19.181], [-3.682, -14.438, 16.806], [-7.578, -12.548, 17.545], [-7.631, -10.532, 19.312], [-5.465, -11.277, 16.678], [-9.27, -9.173, 17.825], [-9.319, -7.167, 19.376], [-7.156, -8.483, 16.564], [-5.695, -9.339, 18.444], [-5.947, -7.113, 19.553], [-3.992, -8.264, 16.532], [-4.81, -0.039, 14.85], [-2.5, 0.015, 14.771], [0.032, 0.052, 14.981], [-5.701, -2.373, 14.842], [-3.179, -2.408, 14.741], [-0.834, -2.424, 14.761], [-3.988, -4.773, 14.877], [-1.428, -4.722, 14.776], [0.9, -4.829, 14.778], [-4.757, -7.174, 14.683], [-2.288, -7.189, 14.981], [0.172, -7.154, 14.768], [-3.908, -8.362, 12.877], [-1.456, -8.362, 12.877], [0.996, -8.362, 12.877], [-6.513, -1.194, 12.877], [-4.061, -1.194, 12.877], [-1.609, -1.194, 12.877], [-4.828, -3.584, 12.877], [-2.376, -3.584, 12.877], [0.077, -3.584, 12.877], [-5.594, -5.972, 12.877], [-3.142, -5.972, 12.877], [-0.69, -5.972, 12.877], [-4.751, -7.167, 10.904], [-2.299, -7.167, 10.904], [0.153, -7.167, 10.904], [0.0, 0.0, 10.904], [-4.904, 0.0, 10.904], [-2.452, 0.0, 10.904], [-5.67, -2.389, 10.904], [-3.218, -2.389, 10.904], [-0.766, -2.389, 10.904], [0.92, -4.778, 10.904], [-3.985, -4.778, 10.904], [-1.532, -4.778, 10.904], [-5.594, -5.972, 8.917], [-3.142, -5.972, 8.917], [-0.69, -5.972, 8.917], [0.996, -8.362, 8.917], [-3.908, -8.362, 8.917], [-1.456, -8.362, 8.917], [-6.513, -1.194, 8.917], [-4.061, -1.194, 8.917], [-1.609, -1.194, 8.917], [0.077, -3.584, 8.917], [-4.828, -3.584, 8.917], [-2.376, -3.584, 8.917], [0.92, -4.778, 7.041], [-3.985, -4.778, 7.041], [-1.532, -4.778, 7.041], [0.153, -7.167, 7.041], [-4.751, -7.167, 7.041], [-2.299, -7.167, 7.041], [0.0, 0.0, 7.041], [-4.904, 0.0, 7.041], [-2.452, 0.0, 7.041], [-0.766, -2.389, 7.041], [-5.67, -2.389, 7.041], [-3.218, -2.389, 7.041]]}}, {"contact_thickness": "6 planes", "contact_strains": [0.0399, -0.0002], "area_A2": 70.3, "weight": 0.5, "values": {"electron_barrier_eV": 0.671, "hole_barrier_eV": 1.315, "work_function_of_slab_underside_eV": 4.938, "vacuum_level_change_on_adding_sheet_eV": 0.151, "rigid_work_of_separation_J_per_m2": 3.017, "spacing_between_outer_planes_A": 1.803}, "largest_force_eV_per_A": 0.038, "structure_from_learned_potential": {"cell_A": [[-7.356, 0.0, 0.0], [1.839, -9.556, 0.0], [0.0, 0.0, 28.675]], "symbols": ["Zr", "S", "S", "Zr", "S", "S", "Zr", "S", "S", "Zr", "S", "S", "Zr", "S", "S", "Zr", "S", "S", "Cr", "Cr", "Cr", "Cr", "Cr", "Cr", "Cr", "Cr", "Cr", "Cr", "Cr", "Cr", "Cr", "Cr", "Cr", "Cr", "Cr", "Cr", "Cr", "Cr", "Cr", "Cr", "Cr", "Cr", "Cr", "Cr", "Cr", "Cr", "Cr", "Cr", "Cr", "Cr", "Cr", "Cr", "Cr", "Cr", "Cr", "Cr", "Cr", "Cr", "Cr", "Cr", "Cr", "Cr", "Cr", "Cr", "Cr", "Cr", "Cr", "Cr", "Cr", "Cr", "Cr", "Cr", "Cr", "Cr", "Cr", "Cr", "Cr", "Cr", "Cr", "Cr", "Cr", "Cr", "Cr", "Cr", "Cr", "Cr", "Cr", "Cr", "Cr", "Cr"], "positions_A": [[-9.485, -15.612, 20.533], [-9.256, -13.423, 21.631], [-7.968, -14.915, 18.642], [-11.242, -12.405, 20.474], [-11.065, -10.195, 21.675], [-9.736, -11.298, 18.609], [-5.727, -15.631, 19.628], [-5.91, -13.583, 21.247], [-3.64, -14.351, 18.805], [-7.594, -12.468, 19.595], [-7.649, -10.479, 21.355], [-5.478, -11.274, 18.711], [-9.325, -9.132, 19.913], [-9.273, -7.118, 21.443], [-7.253, -8.433, 18.604], [-5.69, -9.307, 20.433], [-5.948, -7.084, 21.593], [-4.008, -8.205, 18.569], [-4.817, -0.019, 16.876], [-2.496, -0.02, 16.804], [0.049, 0.052, 16.992], [-5.695, -2.353, 16.871], [-3.162, -2.413, 16.766], [-0.824, -2.442, 16.782], [-4.0, -4.773, 16.892], [-1.424, -4.706, 16.807], [0.885, -4.852, 16.799], [-4.763, -7.16, 16.689], [-2.295, -7.198, 16.953], [0.176, -7.132, 16.787], [-3.908, -8.362, 14.892], [-1.456, -8.362, 14.892], [0.996, -8.362, 14.892], [-6.513, -1.194, 14.892], [-4.061, -1.194, 14.892], [-1.609, -1.194, 14.892], [-4.828, -3.584, 14.892], [-2.376, -3.584, 14.892], [0.077, -3.584, 14.892], [-5.594, -5.972, 14.892], [-3.142, -5.972, 14.892], [-0.69, -5.972, 14.892], [-4.751, -7.167, 12.887], [-2.299, -7.167, 12.887], [0.153, -7.167, 12.887], [0.0, 0.0, 12.887], [-4.904, 0.0, 12.887], [-2.452, 0.0, 12.887], [-5.67, -2.389, 12.887], [-3.218, -2.389, 12.887], [-0.766, -2.389, 12.887], [0.92, -4.778, 12.887], [-3.985, -4.778, 12.887], [-1.532, -4.778, 12.887], [-5.594, -5.972, 10.887], [-3.142, -5.972, 10.887], [-0.69, -5.972, 10.887], [0.996, -8.362, 10.887], [-3.908, -8.362, 10.887], [-1.456, -8.362, 10.887], [-6.513, -1.194, 10.887], [-4.061, -1.194, 10.887], [-1.609, -1.194, 10.887], [0.077, -3.584, 10.887], [-4.828, -3.584, 10.887], [-2.376, -3.584, 10.887], [0.92, -4.778, 8.883], [-3.985, -4.778, 8.883], [-1.532, -4.778, 8.883], [0.153, -7.167, 8.883], [-4.751, -7.167, 8.883], [-2.299, -7.167, 8.883], [0.0, 0.0, 8.883], [-4.904, 0.0, 8.883], [-2.452, 0.0, 8.883], [-0.766, -2.389, 8.883], [-5.67, -2.389, 8.883], [-3.218, -2.389, 8.883], [0.077, -3.584, 7.0], [-4.828, -3.584, 7.0], [-2.376, -3.584, 7.0], [-0.69, -5.972, 7.0], [-5.594, -5.972, 7.0], [-3.142, -5.972, 7.0], [0.996, -8.362, 7.0], [-3.908, -8.362, 7.0], [-1.456, -8.362, 7.0], [-1.609, -1.194, 7.0], [-6.513, -1.194, 7.0], [-4.061, -1.194, 7.0]]}, "structure_after_dft": {"cell_A": [[-7.356, 0.0, 0.0], [1.839, -9.556, 0.0], [0.0, 0.0, 28.675]], "symbols": ["Zr", "S", "S", "Zr", "S", "S", "Zr", "S", "S", "Zr", "S", "S", "Zr", "S", "S", "Zr", "S", "S", "Cr", "Cr", "Cr", "Cr", "Cr", "Cr", "Cr", "Cr", "Cr", "Cr", "Cr", "Cr", "Cr", "Cr", "Cr", "Cr", "Cr", "Cr", "Cr", "Cr", "Cr", "Cr", "Cr", "Cr", "Cr", "Cr", "Cr", "Cr", "Cr", "Cr", "Cr", "Cr", "Cr", "Cr", "Cr", "Cr", "Cr", "Cr", "Cr", "Cr", "Cr", "Cr", "Cr", "Cr", "Cr", "Cr", "Cr", "Cr", "Cr", "Cr", "Cr", "Cr", "Cr", "Cr", "Cr", "Cr", "Cr", "Cr", "Cr", "Cr", "Cr", "Cr", "Cr", "Cr", "Cr", "Cr", "Cr", "Cr", "Cr", "Cr", "Cr", "Cr"], "positions_A": [[-9.497, -15.594, 20.507], [-9.239, -13.415, 21.572], [-8.0, -14.956, 18.58], [-11.22, -12.405, 20.398], [-11.046, -10.214, 21.617], [-9.732, -11.337, 18.572], [-5.785, -15.71, 19.575], [-5.881, -13.615, 21.168], [-3.68, -14.436, 18.793], [-7.579, -12.54, 19.533], [-7.626, -10.528, 21.299], [-5.461, -11.277, 18.663], [-9.266, -9.167, 19.81], [-9.313, -7.166, 21.363], [-7.152, -8.488, 18.542], [-5.689, -9.336, 20.43], [-5.944, -7.112, 21.539], [-3.991, -8.259, 18.522], [-4.813, -0.034, 16.838], [-2.502, 0.008, 16.758], [0.029, 0.058, 16.98], [-5.705, -2.368, 16.833], [-3.18, -2.408, 16.732], [-0.84, -2.429, 16.752], [-3.989, -4.774, 16.87], [-1.425, -4.714, 16.766], [0.898, -4.831, 16.768], [-4.758, -7.172, 16.672], [-2.283, -7.192, 16.978], [0.17, -7.15, 16.757], [-3.908, -8.362, 14.857], [-1.456, -8.362, 14.857], [0.996, -8.362, 14.857], [-6.513, -1.194, 14.857], [-4.061, -1.194, 14.857], [-1.609, -1.194, 14.857], [-4.828, -3.584, 14.857], [-2.376, -3.584, 14.857], [0.077, -3.584, 14.857], [-5.594, -5.972, 14.857], [-3.142, -5.972, 14.857], [-0.69, -5.972, 14.857], [-4.751, -7.167, 12.891], [-2.299, -7.167, 12.891], [0.153, -7.167, 12.891], [0.0, 0.0, 12.891], [-4.904, 0.0, 12.891], [-2.452, 0.0, 12.891], [-5.67, -2.389, 12.891], [-3.218, -2.389, 12.891], [-0.766, -2.389, 12.891], [0.92, -4.778, 12.891], [-3.985, -4.778, 12.891], [-1.532, -4.778, 12.891], [-5.594, -5.972, 10.915], [-3.142, -5.972, 10.915], [-0.69, -5.972, 10.915], [0.996, -8.362, 10.915], [-3.908, -8.362, 10.915], [-1.456, -8.362, 10.915], [-6.513, -1.194, 10.915], [-4.061, -1.194, 10.915], [-1.609, -1.194, 10.915], [0.077, -3.584, 10.915], [-4.828, -3.584, 10.915], [-2.376, -3.584, 10.915], [0.92, -4.778, 8.934], [-3.985, -4.778, 8.934], [-1.532, -4.778, 8.934], [0.153, -7.167, 8.934], [-4.751, -7.167, 8.934], [-2.299, -7.167, 8.934], [0.0, 0.0, 8.934], [-4.904, 0.0, 8.934], [-2.452, 0.0, 8.934], [-0.766, -2.389, 8.934], [-5.67, -2.389, 8.934], [-3.218, -2.389, 8.934], [0.077, -3.584, 7.052], [-4.828, -3.584, 7.052], [-2.376, -3.584, 7.052], [-0.69, -5.972, 7.052], [-5.594, -5.972, 7.052], [-3.142, -5.972, 7.052], [0.996, -8.362, 7.052], [-3.908, -8.362, 7.052], [-1.456, -8.362, 7.052], [-1.609, -1.194, 7.052], [-6.513, -1.194, 7.052], [-4.061, -1.194, 7.052]]}}], "notes_on_the_results": {"notes": ["a bond in the sheet has changed by over 10%, so the barriers only say where the free sheet's edges would lie"]}, "run_times": ["starting structure from the learned potential PET-MAD, 2 runs (78 to 90 atoms): 52 to 69 s each on 16 vCPUs (AMD EPYC).", "r²SCAN+rVV10 relaxation in our DFT code, 2 runs (78 to 90 atoms): 485 to 1,178 s each on 16 vCPUs (AMD EPYC, Intel Xeon).", "r²SCAN+rVV10 single point in our DFT code, 2 runs (78 to 90 atoms): 138 to 178 s each on 60 vCPUs (AMD EPYC).", "r²SCAN+rVV10 single points on the whole and its two parts in our DFT code, 2 runs (78 to 90 atoms): 213 to 245 s each on 16 vCPUs (AMD EPYC)."]}